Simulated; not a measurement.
{"formula": "ZnAl2S4", "space_group": "P-42m", "property": "spin–orbit splittings at the band edges", "method": {"name": "r²SCAN with spin–orbit coupling", "program": "dft", "known_error": "In our tests on 11 semiconductors with no atom heavier than tellurium, r²SCAN's split-off energies were typically 5% under the measured ones (in Carrier and Wei, arXiv:cond-mat/0403409), while its gaps are usually too narrow, and its spin splittings have had only one test against measurement (Sakano et al., arXiv:1205.3005)."}, "notes": ["The bands, and so the gap, were made self-consistent with spin–orbit coupling, with no atom moved.", "Coordinates of k are in the reciprocal axes of the conventional cell.", "The remaining notes are on the crystal's structure and ground state.", "The gap in r²SCAN is typically 20 to 30% too narrow, by our tests."], "values": {"r²SCAN_gap_without_the_coupling_eV": 3.49, "r²SCAN_gap_with_the_coupling_eV": 3.48, "valence_top_at": "A", "conduction_bottom_at": "near k = (0.01, 0.01, 0)", "valence_spin_splitting_meV": 0, "valence_spin_splitting_coefficient_α_eV_Å": "under 0.05", "conduction_spin_splitting_meV": 2}, "measured": ["Measured on ZnAl2S4 (spinel, Fd-3m): band gap 3.42 eV.", "Measured on ZnAl2S4 (layered hexagonal): band gap 4.36 eV."], "structure": {"cell": {"a": 5.178, "c": 5.374}, "sites": [["Zn", "1a", 0, 0, 0], ["Al", "2f", 0.5, 0, 0.5], ["S", "4n", 0.2607, 0.2607, 0.2507]], "relaxed_in": "r²SCAN", "starting_structure": "a calculated one from the Alexandria database"}, "ground_state": {"method": "r²SCAN", "program": "dft", "energy_above_hull_meV_per_atom": 16, "magnetic_order": "none"}, "notes_on_the_results": {"notes": ["Without the coupling, the valence edge at A has three levels within 279 meV. With it, the second pair of levels there lies 7.6 meV lower than the first, and the third 284 meV lower. The closest fit to one threefold level has a split-off energy of 12 meV. That doesn't count as a value, since unrelated levels can fit so small an energy by chance.", "Without the coupling, the conduction edge isn't a threefold level that lies clear of the other bands, so it gets no split-off energy.", "Spins at the valence edge: the band's two branches lie within 1 meV of each other. Near A they have no splitting that is linear in k, or one with a coefficient under 0.05 eV Å.", "Spins at the conduction edge: the band's two branches lie 2.5 meV apart. The edge lies 0.018 Å⁻¹ from Γ, where time reversal makes them meet, and 1.8 meV lower than the band there. At Γ another level lies only 3.1 meV away, so no one linear coefficient describes it. In the directions that were tried, a step of 0.004 Å⁻¹ parts the two levels nearest the gap as an α of up to 0.20 eV Å would, which doesn't count.", "The remaining notes are on the crystal's structure and ground state.", "The crystal lies 16 meV per atom above another structure of this formula, a measured one (COD 2310489) in space group Fd-3m."]}, "run_times": {"this_property": ["r²SCAN+SOC single point with band energies (7 atoms, 5×5×5 k-mesh, with a search for the band edges over many further k-points): 24 s on 16 vCPUs (Intel Xeon)."]}}